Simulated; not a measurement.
{"formula": "Na3LiTl4Br8", "space_group": "R-3m", "property": "electric field gradients and quadrupole couplings", "method": {"name": "r²SCAN+rVV10", "program": "dft", "known_error": "In our tests on 74 crystals, 83 quadrupole couplings of various elements lay typically 10% from the measured ones, and within 25% four times in five, though small ones can be far off."}, "notes": ["The gradients are for atoms at rest. Vzz is the tensor's principal value of largest size. A coupling is the size of eQVzz/h, for the isotope's tabulated quadrupole moment Q (Stone, IAEA, INDC(NDS)-0833, 2021). A site's number counts its element's sites in the structure's order.", "Spin–orbit coupling is left out, which can move the gradients at and beside Tl. In our tests it moved some heavy elements' by next to nothing, and Bi's in Bi₂Se₃ by over half.", "We haven't compared a gradient at Tl1 and Tl2 with measurement, so the known error doesn't cover it.", "The remaining notes are on the crystal's structure and ground state.", "Without spin–orbit coupling, the gap in r²SCAN+rVV10 of a halide of Tl or Pb is typically about 10% too narrow.", "With spin–orbit coupling a gap in r²SCAN+rVV10 is usually too narrow, so it needn't be nearer the real one than the gap without."], "structure": {"cell": {"a": 8.536, "c": 22.587}, "sites": [["Na", "9d", 0.5, 0, 0.5], ["Li", "3b", 0, 0, 0.5], ["Tl", "3a", 0, 0, 0], ["Tl", "9e", 0.5, 0, 0], ["Br", "6c", 0, 0, 0.2381], ["Br", "18h", 0.1622, 0.8378, 0.5699]], "relaxed_in": "r²SCAN+rVV10", "starting_structure": "a calculated one from the Alexandria database"}, "values": {"sites": {"Na": {"Vzz_1e21_V_per_m2": 0.181, "asymmetry": 0.39, "isotope": "23Na", "quadrupole_coupling_size_MHz": 0.456, "highest_NQR_line_MHz": 0.234}, "Li": {"Vzz_1e21_V_per_m2": 0.011, "asymmetry": 0.0, "isotope": "7Li", "quadrupole_coupling_size_MHz": 0.011, "highest_NQR_line_MHz": 0.005}, "Tl1": {"Vzz_1e21_V_per_m2": -5.04, "asymmetry": 0.0}, "Tl2": {"Vzz_1e21_V_per_m2": -6.16, "asymmetry": 0.14}, "Br1": {"Vzz_1e21_V_per_m2": 2.44, "asymmetry": 0.0, "Vzz_axis": "along c", "isotope": "79Br", "quadrupole_coupling_size_MHz": 18.2, "highest_NQR_line_MHz": 9.12}, "Br2": {"Vzz_1e21_V_per_m2": 2.95, "asymmetry": 0.56, "Vzz_axis": "at 29° to its shortest bond (to Li)", "isotope": "79Br", "quadrupole_coupling_size_MHz": 22.0, "highest_NQR_line_MHz": 11.6}}}, "ground_state": {"method": "r²SCAN+rVV10", "program": "dft", "energy_above_hull_meV_per_atom": 37, "magnetic_order": "none"}, "notes_on_the_results": {"notes": ["By Löwdin's projections, Br1's p orbital along the axis of Vzz holds 1.83 electrons, and the two across it 1.86 each on average; Br2's p orbital along the axis of Vzz holds 1.83 electrons, and the two across it 1.86 each on average. These counts move charge from anions to cations, so they compare only between sites with like neighbours, and to about 0.03 electron. In our tests an imbalance of under 0.2 electron followed the gradient poorly."]}, "run_times": {"this_property": ["r²SCAN+rVV10 single point with electric field gradients (16 atoms, 108 k-points): 12 s on 16 vCPUs (Intel Xeon).", "r²SCAN+rVV10 single point (16 atoms, 108 k-points): 16 s on 16 vCPUs (Intel Xeon).", "Together these used 7.5 vCPU-minutes."]}}